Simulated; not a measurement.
{"formula": "Zr2FeZn3", "space_group": "R-3m", "property": "orbital make-up of the electronic states", "method": {"name": "r²SCAN, with Löwdin's projections of the states", "program": "our DFT code", "known_error": "In our tests on 61 crystals, our DFT code and VASP agreed within 0.05 eV on a centre and 1 point on a share nine times in ten, but another choice of orbitals often changes a share by 10 to 60% of itself, and typically moves a centre by 0.1 eV, or by 0.3 for an early metal's d and 0.7 for a metal's p."}, "notes": ["Our DFT code projects the states on free atoms' orbitals, made orthogonal by Löwdin's method, and our own script averages over energy, so counts and shares are approximate.", "A shell's centre is the mean energy of the middle 80% of its filled states, over all its element's atoms, and its marks are the means around their 10% and 90% points. Its count includes its share of the bonds, so a formally empty shell has one too.", "In our tests against measurement (in arXiv:1505.05245 and arXiv:2007.11150), r²SCAN put the d states of Zn and Cd 1.6 to 3.2 eV too high.", "Energies are from the Fermi level, and states are counted down to −12 eV, or −17 for Zr 4d and Zn 3d. A shell may have gaps between its marks, so its centre is a mean and needn't be a level. Weight in a distant band can pull a mark far out, and the centre too.", "Densities of states are of both spins, and are converged to about 5%, except beside narrow peaks and in dips. Those at the Fermi level are averaged over about 0.1 eV, so beside a steep edge they take in its tail.", "The rest of the states lies in shells that aren't named, such as most elements' outer s, or in no orbital, as between the atoms. Most metals' empty p shells aren't projected on, so their neighbours' counts and shares take in part of that weight.", "The remaining notes are on the crystal's structure and ground state.", "r²SCAN puts the magnetic metals Cr, Fe and Co too low in energy beside many of their compounds, so one that has been made can seem unstable, most of all where that element is among its competing phases.", "r²SCAN can give a metal moments that are too large, or that the real one lacks, and can choose the wrong order."], "values": {"filled_shells": {"Zr 4d": {"electrons_per_atom": 3.4, "centre_eV": -1.64, "lower_mark_eV": -5.0, "upper_mark_eV": -0.3}, "Fe 3d": {"electrons_per_atom": 6.7, "centre_eV": -2.62, "lower_mark_eV": -3.8, "upper_mark_eV": -0.6}, "Zn 3d": {"electrons_per_atom": 9.9, "centre_eV": -7.24, "lower_mark_eV": -7.8, "upper_mark_eV": -6.8}}, "states_at_the_fermi_level_per_eV_per_atom": 0.68, "mean_states_per_eV_per_atom_in_ranges_from_the_fermi_level": {"−1.5 to 0 eV": 0.85, "−0.3 to 0 eV": 0.7, "0 to 0.3 eV": 0.52, "0 to 1.5 eV": 0.67}, "shares_at_the_fermi_level_percent": {"Zr 4d": 42, "Fe 3d": 36, "Zn 3d": 1, "the rest": 21}, "states_at_the_fermi_level_per_eV_per_atom_of_its_element": {"Zr 4d": 0.85, "Fe 3d": 1.47, "Zn 3d": 0.018}}, "structure": {"cell": {"a": 5.143, "c": 12.798}, "sites": [["Zr", "6c", 0, 0, 0.3744], ["Fe", "3a", 0, 0, 0], ["Zn", "9d", 0.5, 0, 0.5]], "relaxed_in": "r²SCAN", "starting_structure": "a calculated one from the Alexandria database"}, "ground_state": {"method": "r²SCAN", "program": "our DFT code", "energy_above_hull_meV_per_atom": 73, "magnetic_order": "ferrimagnetic"}, "notes_on_the_results": {"notes": ["Within 1.5 eV of the Fermi level the density of states, per eV and atom and averaged over about 0.1 eV, is highest (1.16) at −0.90 eV. It stays above half of that from −1.63 to −0.33 eV, which reaches beyond those 1.5 eV. Within 1.5 eV of the Fermi level it is lowest (0.46) at +0.30 eV."]}, "run_times": {"this_property": ["Our DFT code, r²SCAN single point with density of states (6 atoms, 9×9×9 k-mesh, 16×16×16 k-mesh for the density of states, spin-polarised): 24 s on 16 vCPUs (AMD EPYC)."]}}